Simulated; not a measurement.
{"formula": "LiIn", "space_group": "Fd-3m", "property": "the elastic constants, and the bulk, shear and Young's moduli, in HSE06+D3", "method": {"name": "small strains in HSE06, starting from the crystal as relaxed in HSE06+D3", "program": "dft", "run_in": "HSE06+D3", "as_run": ["The DFT code strained the relaxed crystal in HSE06+D3. Its stresses are corrected for a coarse k-mesh by runs of r²SCAN+rVV10. r²SCAN has next to no gap there, so that correction is rough."], "in_general": "The crystal is relaxed in HSE06, with D3 dispersion if its ground state is in HSE06+D3 or has layers, chains or molecules, and strained slightly along each independent direction, in its magnetic order. Each cell's atoms are relaxed on a coarse k-mesh, and r²SCAN's change of stress on a fine one corrects for that, except in magnetic, correlated or nearly gapless insulators. The moduli are Hill's means at 0 K. The DFT code relaxes the crystal and each strained cell's atoms, and gives the stresses. Our own scripts combine them and fit the constants."}, "caution": "Some of these results are doubtful; see the notes after them.", "values": {"bulk_modulus_in_HSE06+D3_in_GPa": 49, "shear_modulus_in_HSE06+D3_in_GPa": 27, "Young's_modulus_in_HSE06+D3_in_GPa": 68}, "structure": {"origin_choice": 2, "cell": {"a": 6.636}, "sites": [["Li", "8a", 0.125, 0.125, 0.125], ["In", "8b", 0.375, 0.375, 0.375]], "relaxed_in": "HSE06+D3", "starting_structure": "a measured one from the Crystallography Open Database"}, "notes_on_the_results": {"notes": ["The DFT code strained the relaxed crystal in HSE06+D3. Its stresses are corrected for a coarse k-mesh by runs of r²SCAN+rVV10. r²SCAN has next to no gap there, so that correction is rough.", "Elastic constants in GPa (atoms relaxed under strains of about 2%): C₁₁ = 62.9, C₁₂ = 42.3, C₄₄ = 49.0.", "A polycrystal, by Hill's mean: bulk modulus 49.2 GPa, shear modulus 26.5 GPa, Young's modulus 67.5 GPa, Poisson's ratio 0.27. The crystal is so anisotropic that the mean is only a rough guide, since Reuss's and Voigt's bounds put the shear modulus between 19.6 and 33.5 GPa.", "With 512 k-points on the coarse mesh in place of 343, the bulk and shear moduli are 49.2 and 26.7 GPa, and single strains' stiffnesses move by up to 2%.", "Held at the hybrid's lattice and not its own, and with its atoms relaxed, r²SCAN+rVV10 gives a bulk modulus of 56.8 GPa and a shear modulus of 26.6 GPa."], "on_the_method": {"caveats": ["With 512 k-points on the coarse mesh in place of 343, the bulk and shear moduli are 49.2 and 26.7 GPa, and single strains' stiffnesses move by up to 2%."]}}, "run_times": {"this_calculation": ["r²SCAN+rVV10 relaxation in a fixed cell for the elastic constants, 3 runs (4 atoms, 16×16×16 k-mesh): from 8 s (1 step) to 21 s (3 steps) on 16 vCPUs, summing to 44 s.", "HSE06+D3 relaxation in a fixed cell for the elastic constants, 2 runs (4 atoms, 7×7×7 k-mesh, 3 steps): 60 s to 1.8 min each on 16 vCPUs (Intel Xeon).", "r²SCAN+rVV10 single point for the elastic constants, 4 runs (4 atoms): from 5 s (7×7×7 k-mesh) to 6 s (8×8×8 k-mesh) on 4 vCPUs (Intel Xeon), summing to 22 s.", "r²SCAN+rVV10 single point for the elastic constants, 2 runs (4 atoms, 16×16×16 k-mesh): 4 to 5 s each on 16 vCPUs (AMD EPYC).", "HSE06+D3 single point for the elastic constants, 2 runs (4 atoms, 8×8×8 k-mesh): 23 to 30 s each on 16 vCPUs (AMD EPYC).", "Together these used 74 vCPU-minutes."]}}